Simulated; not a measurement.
{"formula": "La4NiSi3", "space_group": "Pmm2", "property": "surface energy and work function", "of": {"face": "(0 0 1)", "terminations": ["La, with Si at 0.88 Å, Si at 2.36 Å, La at 3.25 Å and La at 5.67 Å beneath it as cut", "La, with Si at 0.88 Å and Ni at 2.06 Å beneath it as cut"]}, "method": {"name": "r²SCAN on a slab", "program": "dft", "known_error": "In our r²SCAN tests on four faces of Fe and Ni, work functions were 0.25 to 1.0 eV too low, and Fe's mean surface energy matched measurement; other magnets' are untested."}, "notes": ["The slab was started in the crystal's magnetic order, and no other was tried at the face.", "The surface stress is rough: in our test on one face of a metal, it went from 0.8 to 1.9 N/m with the mesh and the thickness.", "The cut breaks 22.0 La–La (3.90 Å) and 11.0 La–Si (3.35 Å) bonds per nm², for the two new faces together.", "The slab's two sides differ, so its energy and stress are their means, and any pair of numbers is in the order of the terminations.", "The slab is bare and stoichiometric. A learned potential (PET-OMat) chose its cut and starting positions, from which r²SCAN relaxed it, with its middle held. A reconstruction may have been missed, and no other thickness was tried."], "caution": "The crystal's structure or ground state is in some doubt; see the notes after the results.", "values": {"mean_surface_energy_J_per_m2": 0.61, "work_function_eV": [2.24, 2.54], "mean_tensile_surface_stress_averaged_over_directions_N_per_m": 1.3, "outer_atoms_move_out_from_slab_middle_A": [{"La": -0.09}, {"La": -0.04}]}, "structure": {"cell": {"a": 4.075, "b": 4.456, "c": 11.192}, "sites": [["La", "1a", 0, 0, 0], ["La", "1b", 0, 0.5, 0.4891], ["La", "1c", 0.5, 0, 0.7093], ["La", "1d", 0.5, 0.5, 0.2162], ["Ni", "1a", 0, 0, 0.3053], ["Si", "1b", 0, 0.5, 0.7884], ["Si", "1c", 0.5, 0, 0.4102], ["Si", "1d", 0.5, 0.5, 0.9197]], "relaxed_in": "r²SCAN", "starting_structure": "a calculated one from the Alexandria database", "slab": {"atoms": 8, "thickness_A": 11.2, "surface_cell": {"a": 4.08, "b": 4.46, "gamma": 90.0}}}, "ground_state": {"method": "r²SCAN", "program": "dft", "energy_above_hull_meV_per_atom": 79, "magnetic_order": "ferromagnetic", "kind_of_order_is_decided_in_this_method": false}, "notes_on_the_results": {"notes": ["Another cut of this face gives 0.6 J/m², as the mean of its two sides.", "The remaining notes are on the crystal's structure and ground state.", "The magnetic order is undecided, since a rougher run with opposed spins, which are slight within the atomic spheres, ended near or below parallel spins and wasn't followed up. DFT often gives a metal weak moments that the real one lacks, so this one's may not be real."]}, "run_times": {"this_property": ["The learned potential PET-OMat, first guess at the structure, which DFT may not use (8 atoms): 7 s on 4 vCPUs (AMD EPYC).", "The learned potential PET-OMat, screening and relaxations of candidate slabs, 3 runs (at most 96 atoms): from 35 s (1 face) to 1.9 min (12 faces) on 16 vCPUs, summing to 3.2 min.", "r²SCAN relaxation in a fixed cell, 5 runs (spin-polarised, cell with vacuum): from 23 s (8 atoms, 81 k-points, 4 steps) to 9.1 min (24 atoms, 36 k-points, 8 steps) on 16 vCPUs (Intel Xeon), summing to 23 min.", "r²SCAN single point, 8 runs (spin-polarised): from 46 s (8 atoms, 182 k-points, cell with vacuum) to 8.1 min (24 atoms, 70 k-points, cell with vacuum) on 16 vCPUs, summing to 27 min.", "Together these used 14 vCPU-hours.", "These runs were for 5 cuts of its faces together."]}}